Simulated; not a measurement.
{"formula": "Zr4PN2S", "space_group": "P-6m2", "property": "electric field gradients and quadrupole couplings", "method": {"name": "r²SCAN", "program": "dft", "known_error": "In our tests on 74 crystals, 83 quadrupole couplings of various elements lay typically 10% from the measured ones, and within 25% four times in five, though small ones can be far off."}, "notes": ["The gradients are for atoms at rest. Vzz is the tensor's principal value of largest size. A coupling is the size of eQVzz/h, for the isotope's tabulated quadrupole moment Q (Stone, IAEA, INDC(NDS)-0833, 2021). A site's number counts its element's sites in the structure's order.", "At Zr1, Zr2, P and S, a coarser mesh of k-points may change the gradient by up to a quarter, or by 0.04 × 10²¹ V/m² where it is small."], "structure": {"cell": {"a": 3.411, "c": 11.958}, "sites": [["Zr", "2g", 0, 0, 0.3488], ["Zr", "2h", "1/3", "2/3", 0.1489], ["P", "1a", 0, 0, 0], ["N", "2i", "2/3", "1/3", 0.2499], ["S", "1d", "1/3", "2/3", 0.5]], "relaxed_in": "r²SCAN", "starting_structure": "a calculated one from the Open Quantum Materials Database"}, "values": {"sites": {"Zr1": {"Vzz_1e21_V_per_m2": 0.93, "asymmetry": 0.0, "isotope": "91Zr", "quadrupole_coupling_size_MHz": 3.97, "highest_NQR_line_MHz": 1.19}, "Zr2": {"Vzz_1e21_V_per_m2": -0.9, "asymmetry": 0.0, "isotope": "91Zr", "quadrupole_coupling_size_MHz": 3.83, "highest_NQR_line_MHz": 1.15}, "P": {"Vzz_1e21_V_per_m2": -0.39, "asymmetry": 0.0}, "N": {"Vzz_1e21_V_per_m2": 0.01}, "S": {"Vzz_1e21_V_per_m2": 3.2, "asymmetry": 0.0, "isotope": "33S", "quadrupole_coupling_size_MHz": 5.38, "highest_NQR_line_MHz": 2.69}}}, "ground_state": {"method": "r²SCAN", "program": "dft", "energy_above_hull_meV_per_atom": 96, "magnetic_order": "none"}, "notes_on_the_results": {"notes": ["By Löwdin's projections, N's p orbital along the axis of Vzz holds 1.40 electrons, and the two across it 1.39 each on average. These counts move charge from anions to cations, so they compare only between sites with like neighbours, and to about 0.03 electron. In our tests an imbalance of under 0.2 electron followed the gradient poorly.", "At N the asymmetry comes out as 0.00, with Vzz along c, and 14N's coupling and highest NQR line as 0.0036 and 0.0027 MHz. Only Vzz is given as a value, and it shows only that the gradient is near zero, since in a metal so small a one may be mostly the k-mesh's noise."]}, "run_times": {"this_property": ["r²SCAN single point with electric field gradients (8 atoms, 4,032 k-points): 11 s on 16 vCPUs (AMD EPYC).", "r²SCAN single point with electric field gradients (8 atoms, 2,166 k-points): 34 s on 4 vCPUs (Intel Xeon).", "r²SCAN single point (8 atoms, 1,125 k-points): 21 s on 4 vCPUs (AMD EPYC).", "Together these used 6.6 vCPU-minutes."]}}